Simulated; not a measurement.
{"formula": "AlTi4N3", "space_group": "P6_3/mmc", "property": "the optical frequencies, with the atoms that move in each", "method": {"name": "lattice dynamics at Γ, starting from the crystal as relaxed in AM05", "program": "VASP 6.6.1", "run_in": "AM05", "as_run": ["VASP calculated the vibrations at Γ from displacements in AM05, for the relaxed crystal."], "in_general": "The harmonic frequencies at the zone centre of the primitive cell are calculated in the ground state's own method and magnetic order, for a metal or an insulator. They leave out the longitudinal shift, anharmonicity and the rest of the zone, so they can't show that a crystal is stable. Against 15 or more crystals' measurements, r²SCAN's and HSE06's highest frequency was typically 2 or 3% off, more if soft. Our DFT code gives the force constants, or VASP the forces on displaced atoms, from which our own scripts take them. The scripts impose the crystal's symmetry and the acoustic sum rule, and find the modes."}, "notes": ["VASP calculated the vibrations at Γ from displacements in AM05, for the relaxed crystal."], "values": {"lowest_optical_vibration_at_Γ_in_cm⁻¹": 69, "highest_vibration_at_Γ_without_the_longitudinal_shift_in_cm⁻¹": 622}, "structure": {"cell": {"a": 2.958, "c": 23.274}, "sites": [["Al", "2c", "1/3", "2/3", 0.25], ["Ti", "4e", 0, 0, 0.1539], ["Ti", "4f", "1/3", "2/3", 0.0538], ["N", "2a", 0, 0, 0], ["N", "4f", "1/3", "2/3", 0.6053]], "relaxed_in": "AM05", "starting_structure": "a measured one from the Crystallography Open Database"}, "notes_on_the_results": {"notes": ["Optical vibrations at Γ in cm⁻¹, each with the element that has the largest share of its kinetic energy: 69 (×2, 81% Ti), 100 (×2, 61% Ti), 105 (81% Ti), 144 (×2, 88% Ti), 156 (66% Ti), 162 (×2, 69% Al), 185 (×2, 64% Al), 218 (×2, 96% Ti), 222 (×2, 77% Ti), 224 (88% Ti), 243 (×2, 94% Ti), 243 (×2, 100% Ti), 280 (52% Al), 334 (62% Al), 351 (95% Ti), 382 (61% Ti), 407 (100% Ti), 415 (88% Ti), 511 (×2, 89% N), 511 (×2, 89% N), 577 (82% N), 577 (82% N), 590 (88% N), 592 (87% N), 595 (×2, 88% N), 597 (×2, 88% N), 607 (×2, 88% N), 609 (×2, 88% N), 614 (94% N), 622 (94% N).", "Each element's frequency in cm⁻¹, if one of its atoms moved in every primitive cell, all in step, with the other atoms held, as a root mean square over sites and directions: Al 225, Ti 278 and N 548. That leaves out the forces between an atom and its own copies, the nearest 3.0 Å away, so an atom that moved alone could be far faster. The root mean square of all the frequencies at Γ, with the three acoustic ones as zero, is 397 cm⁻¹."]}, "run_times": {"this_calculation": ["VASP, AM05 forces in one displaced cell for Γ phonons, 12 runs (16 atoms, 867 k-points): 4.5 to 21 min each on 16 vCPUs, summing to 2.6 h."]}}